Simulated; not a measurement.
{"subject": "Segregation of Al in place of Si to the coincidence interface of tetragonal MoSi2(110) with Ta-terminated WC-type TaN(0001)", "series": ["Guests in place of Si at the coincidence interface of tetragonal MoSi2(110) with Ta-terminated WC-type TaN(0001), in which the guest changes", "Al in place of Si at the interfaces of MoSi2 (C11b), in which the other material or the faces that meet changes"], "method": "Plane-wave PAW r²SCAN, at a cutoff of 510 eV, with no spin–orbit coupling, zero-point energy or entropy. The periodic cell has 135 sites and one guest for every 0.71 nm² of the interface, 9.0 Å from its images. Its size is fixed, and its second interface, whose atoms are held, is 13.6 Å away across the MoSi2. The learned potential PET-MAD proposed forms at the interface from 80 starts. r²SCAN relaxed 8 of those forms, mostly the likeliest to be lowest. The perfect crystal, in a cell of 81 sites, was searched likewise. Throughout, the perfect crystal included, the guest replaces one Si atom. It may prefer another sort of site, which isn't compared here. A guest beside a vacancy wasn't tried, and a large one may lie lower there. Nor was it tried on the sites of the TaN or inside that, where it may lie lower. Relaxations ran to 0.015 eV/Å, looser than the program's default, on 6 k-points with a Gaussian smearing of 0.25 eV. Each energy is a single point on 34 k-points, at a smearing of 0.15 eV, with a search for lower electronic states, extrapolated to no smearing. In those the program solves a few k-points and interpolates to the rest, which isn't its default, and the search's trials take a coarser mesh. The other cells' meshes are about as dense. The other methods are such single points on r²SCAN's lowest structures, scaled to their own volume of MoSi2: PBEsol (480 eV, lengths × 0.9978) and RPBE (480 eV, lengths × 1.0101). Neighbours are an element's atoms up to 1.25 times as far as its nearest. A Bader charge is left out where the program warned that the basins are ill-defined. A segregation energy is a form's energy less that of the guest's lowest form in the perfect crystal, so a negative one means that the interface binds it. The perfect crystal's lowest form was also relaxed in r²SCAN in a cell of 432 sites. That changes its lowest energy by -0.05 eV in r²SCAN, -0.03 eV in PBEsol and -0.03 eV in RPBE, and the segregation energies count from there. Whether the guest would dissolve or precipitate isn't tested.", "known_errors": "In our tests on 6 cases at interfaces, twice the area moved the lowest segregation energy by 0.04 eV on average (8% of the mean size, and at most 0.11 eV), and the change in the work of separation by 0.07 eV on average (8% of the mean size, and at most 0.18 eV). Harder searches on other potentials found a form over 0.05 eV lower, in the bulk or at the interface, in none of 20 random cases, and on the faces in 4 of 20. None of those tests had a compound wire or SiO2. In MoSi2 and WSi2 a defect's energy can converge slowly with the cell's size. So a weak binding's sign may differ at a lower coverage. ", "lab_check": "Too few measurements could be compared to pass or fail our segregation energies at interfaces. Against the only one, a loosely measured enthalpy at Al's interface with Al₂O₃, r²SCAN bound the guest too weakly, by 57% of the measured size.", "clean_interface": {"method": "r²SCAN", "surface_cells_of_wire_and_partner": [4, 9], "angle_between_their_shortest_lattice_vectors_deg": 0.1, "wire_strain_percent": 0, "partner_principal_strains_percent": [2.8, 2.5], "wire_thickness_A": 13.6, "partner_thickness_A": 11.0, "wire_atoms_in_a_full_layer": 12, "wire_atoms_added_at_the_interface": 0, "wires_outer_layers": [{"atoms": 12, "spacing_from_the_partners_first_layer_A": 2.36}], "pairs_across_the_interface": {"Mo-N": {"shortest_A": 3.85}, "Mo-Ta": {"shortest_A": 2.56, "within_3.89_A": {"pairs_per_nm2": 24.0, "mean_A": 3.26}}, "Si-N": {"shortest_A": 3.72}, "Si-Ta": {"shortest_A": 2.53, "within_3.37_A": {"pairs_per_nm2": 25.4, "mean_A": 2.82}}}, "work_of_separation_J_m2": 4.58, "work_of_parting_one_layer_within_the_wire_J_m2": 3.77, "found_by": "learned potentials' searches over translations and the number of the wire's formula units, with the lowest forms relaxed in r²SCAN. The orientation and termination were chosen, and the interface was kept sharp."}, "in_the_perfect_crystal": [{"form": "in place of Si", "r²SCAN": {"site_without_the_guest": {"neighbours": "9 Si at a mean 2.88 Å and 5 Mo at a mean 2.60 Å", "Voronoi_volume_A3": 13.4}, "guest_to_neighbours_A": {"Si": [2.58, 2.62, 2.62, 2.62, 2.62, 3.18, 3.18, 3.18, 3.18], "Mo": [2.64, 2.66, 2.66, 2.66, 2.66]}, "guest_Voronoi_volume_A3": 13.6, "largest_move_of_the_host_A": 0.04, "guest_Bader_charge_e": 1.96}}], "at_the_interface": [{"form": "in place of Si, 1.1 Å from the plane (the roomiest site)", "such_places_per_nm2": 1.41, "r²SCAN": {"site_without_the_guest": {"neighbours": "4 Si at a mean 2.64 Å, 4 Mo at a mean 2.65 Å and 2 Ta at a mean 2.76 Å", "Voronoi_volume_A3": 14.5}, "guest_to_neighbours_A": {"Si": [2.55, 2.64, 2.64, 2.66, 3.17], "Mo": [2.63, 2.68, 2.72, 2.73], "Ta": [2.72, 2.9, 3.4]}, "guest_Voronoi_volume_A3": 14.7, "largest_move_of_the_host_A": 0.06, "guest_Bader_charge_e": 1.78, "segregation_energy_eV": -0.27}}, {"form": "in place of Si, 1.0 Å from the plane", "such_places_per_nm2": 1.41, "r²SCAN": {"site_without_the_guest": {"neighbours": "4 Si at a mean 2.63 Å, 4 Mo at a mean 2.68 Å and 3 Ta at a mean 2.85 Å", "Voronoi_volume_A3": 14.4}, "guest_to_neighbours_A": {"Si": [2.52, 2.56, 2.64, 2.72], "Mo": [2.66, 2.66, 2.74, 2.76], "Ta": [2.78, 2.78, 3.21]}, "guest_Voronoi_volume_A3": 14.6, "largest_move_of_the_host_A": 0.06, "segregation_energy_eV": -0.26}}, {"form": "in place of Si, 1.1 Å from the plane", "such_places_per_nm2": 1.41, "r²SCAN": {"site_without_the_guest": {"neighbours": "4 Si at a mean 2.62 Å, 4 Mo at a mean 2.64 Å and 2 Ta at a mean 2.75 Å", "Voronoi_volume_A3": 14.3}, "guest_to_neighbours_A": {"Si": [2.5, 2.62, 2.64, 2.7], "Mo": [2.63, 2.66, 2.69, 2.76], "Ta": [2.7, 2.9, 3.35]}, "guest_Voronoi_volume_A3": 14.6, "largest_move_of_the_host_A": 0.09, "guest_Bader_charge_e": 1.73, "segregation_energy_eV": -0.25}}, {"form": "in place of Si, 1.1 Å from the plane", "such_places_per_nm2": 1.41, "r²SCAN": {"site_without_the_guest": {"neighbours": "4 Mo at a mean 2.62 Å, 4 Si at a mean 2.65 Å and 3 Ta at a mean 2.93 Å", "Voronoi_volume_A3": 14.3}, "guest_to_neighbours_A": {"Si": [2.6, 2.63, 2.66, 2.66, 3.19], "Mo": [2.61, 2.65, 2.68, 2.74], "Ta": [2.71, 2.87, 3.3]}, "guest_Voronoi_volume_A3": 14.6, "largest_move_of_the_host_A": 0.12, "guest_Bader_charge_e": 1.69, "segregation_energy_eV": -0.19}}, {"form": "in place of Si, 1.1 Å from the plane", "such_places_per_nm2": 1.41, "r²SCAN": {"site_without_the_guest": {"neighbours": "4 Mo at a mean 2.60 Å, 5 Si at a mean 2.79 Å and 3 Ta at a mean 2.91 Å", "Voronoi_volume_A3": 14.4}, "guest_to_neighbours_A": {"Si": [2.58, 2.66, 2.66, 2.74, 3.17], "Mo": [2.6, 2.65, 2.67, 2.69], "Ta": [2.72, 2.87, 3.28]}, "guest_Voronoi_volume_A3": 14.7, "largest_move_of_the_host_A": 0.1, "guest_Bader_charge_e": 1.7, "segregation_energy_eV": -0.16}}, {"form": "in place of Si, 3.4 Å from the plane", "such_places_per_nm2": 1.41, "r²SCAN": {"site_without_the_guest": {"neighbours": "5 Mo at a mean 2.61 Å and 8 Si at a mean 2.83 Å", "Voronoi_volume_A3": 13.4}, "guest_to_neighbours_A": {"Si": [2.6, 2.6, 2.62, 2.63, 2.66, 2.99, 3.2, 3.2], "Mo": [2.63, 2.65, 2.66, 2.66, 2.68]}, "guest_Voronoi_volume_A3": 13.7, "largest_move_of_the_host_A": 0.05, "guest_Bader_charge_e": 1.95, "segregation_energy_eV": -0.07}}, {"form": "in place of Si, 3.5 Å from the plane (the tightest site)", "such_places_per_nm2": 1.41, "r²SCAN": {"site_without_the_guest": {"neighbours": "5 Si at a mean 2.57 Å and 5 Mo at a mean 2.60 Å", "Voronoi_volume_A3": 13.0}, "guest_to_neighbours_A": {"Si": [2.46, 2.54, 2.57, 2.62, 2.63], "Mo": [2.59, 2.64, 2.65, 2.66, 2.68]}, "guest_Voronoi_volume_A3": 13.3, "largest_move_of_the_host_A": 0.06, "guest_Bader_charge_e": 2.01, "segregation_energy_eV": 0.02}}], "lowest_form": {"segregation_energy_eV": {"r²SCAN": -0.27, "PBEsol": -0.25, "RPBE": -0.24}, "agreement": "The methods agree on the sign. In r²SCAN, PBEsol and RPBE the interface binds the guest. They span 0.03 eV, or 11% of the largest."}, "cohesion": {"method": "The cell is parted between its two materials by 13 Å of vacuum, with a dipole correction, and relaxed. The change in the work of separation is the guest's energy on the faces less that in its lowest form at the interface (Rice and Wang's measure), so a positive one strengthens it and a negative one embrittles it. This is ideal brittle parting, with no plasticity, and it matters only as far as the guest gathers there. r²SCAN relaxed 3 of the potential's forms on the faces. The two materials stay joined at the cell's second interface.", "lab_check": "This sort missed its lab check, of the sign of a guest's effect on adhesion. With the guest in the lowest form that counted on either face, r²SCAN (in some cases r²SCAN+rVV10) had the right sign in 12 of 13 cases where it lowers a measured adhesion, and in 6 of 11 where it raises one (3 of 11 before we found values on oxides' faces unsound, and stopped counting them). With the guest kept on the wire's face those were 9 of 13 and 9 of 11. Most of the measurements are loose, and a bare face can be far more reactive than a real one.", "doubts": ["Some of these results are doubtful; see the notes after them."], "with_the_guest_on_the_face_of_the_wire": {"form": "in place of Si, in the outermost plane of the face of MoSi2", "r²SCAN": {"site_without_the_guest": {"neighbours": "4 Si at a mean 2.61 Å and 4 Mo at a mean 2.61 Å"}, "guest_to_neighbours_A": {"Si": [2.54, 2.63, 2.63, 2.68], "Mo": [2.68, 2.69, 2.69, 2.74]}, "largest_move_of_the_host_A": 0.08, "guest_Bader_charge_e": 1.77, "change_in_work_function_eV": -0.04, "segregation_energy_eV": -0.28}, "change_in_work_of_separation_eV_per_guest": {"r²SCAN": -0.02, "PBEsol": -0.04, "RPBE": -0.02}, "at_this_coverage": {"r²SCAN": {"J_m2": 0.0, "percent_of_the_clean_work": -0.1}}, "agreement": "In r²SCAN, PBEsol and RPBE the value is within 0.05 eV of zero."}, "with_the_guest_on_the_face_of_the_other_material": {"form": "2.0 Å beyond the outermost plane of the face of TaN, with one Si site left empty on the other face", "r²SCAN": {"site_without_the_guest": {"neighbours": "4 Si at a mean 2.61 Å and 4 Mo at a mean 2.61 Å"}, "guest_to_neighbours_A": {"Ta": [2.69, 2.69, 2.69]}, "largest_move_of_the_host_A": 0.07, "guest_Bader_charge_e": -0.21, "change_in_work_function_eV": -0.45, "segregation_energy_eV": 0.52}, "change_in_work_of_separation_eV_per_guest": {"r²SCAN": 0.79, "PBEsol": 1.11, "RPBE": 0.73}, "at_this_coverage": {"r²SCAN": {"J_m2": 0.18, "percent_of_the_clean_work": 3.9}}, "agreement": "The methods agree on the sign. In r²SCAN, PBEsol and RPBE it raises the work of this parting, which isn't the easiest. They span 0.38 eV, or 34% of the largest."}, "notes_on_the_results": {"doubts": ["In r²SCAN, on the faces, the cell without the guest is magnetic, which may be an artefact.", "The clean MoSi2 parts more easily within itself, so this isn't where the joint would break, and its own atoms may also gain by staying on the other face."]}}, "structure": {"about": "The lowest form at the interface, relaxed in r²SCAN, in Å, from the guest outwards. The interface is normal to z.", "cell": [[9.035, 0.0, 0.0], [4.496, 7.837, 0.0], [-0.118, 0.205, 24.664]], "atoms": "Al 0.00 0.00 0.00; Si 2.25 -1.21 0.14; Mo 0.01 -2.63 -0.08; Si -2.30 -1.26 -0.33; Si 1.11 0.74 -2.28; Si -0.10 2.66 0.02; Mo -2.32 1.33 -0.09; Ta -0.82 1.15 2.32; Mo -1.16 -0.60 -2.38; Mo 2.27 1.52 -0.09; Ta 0.69 -1.53 2.36; Si 1.09 -1.89 -2.30; Si -1.17 2.00 -2.32; Ta 2.20 0.96 2.41; Ta -2.26 -1.45 2.19; N -0.81 -0.64 3.76; Mo 3.35 -0.59 -2.32; Si -1.15 -3.21 -2.33; Si -3.43 0.71 -2.34; Mo 1.08 3.34 -2.35; N 0.70 1.96 3.76; Si -2.31 -3.76 0.01; Ta 0.77 3.70 2.30; Si 2.26 -3.84 -0.33; N 2.21 -0.71 3.83; Si 4.48 -0.03 0.02; Si 3.35 2.03 -2.31; Si -0.04 0.06 -4.62; Si -3.45 -1.92 -2.40; Ta -3.88 1.12 2.29; N -2.32 1.96 3.71; Ta -2.34 3.72 2.19; N 0.70 -3.26 3.72; Si 2.23 -1.23 -4.59; Mo -4.57 -2.58 -0.11; Mo -0.03 -2.55 -4.61; Mo 2.22 1.37 -4.60; Si -2.27 -1.23 -4.62; Si 4.58 2.67 0.00; Si -0.03 2.68 -4.59; Mo -2.30 1.37 -4.61; Ta -0.81 1.09 5.17; N -3.80 -0.63 3.74; Ta 0.70 -1.53 5.19; N -2.29 -3.26 3.74; N 3.69 1.96 3.77; Ta 3.61 3.70 2.27; Ta 2.20 1.08 5.20; Ta -2.30 -1.52 5.15; Ta -5.28 -1.51 2.35; Ta 0.69 3.70 5.15; Si 4.46 0.06 -4.59; Si 2.22 -3.87 -4.62; Si -2.30 -3.87 -4.60; Ta -3.82 1.09 5.17; N -0.80 -0.66 6.61; Ta -2.32 3.70 5.13; N 0.70 1.95 6.60; Si -5.65 -3.19 -2.41; Mo 5.60 3.32 -2.38; Mo -4.55 -2.55 -4.63; Si 4.48 2.68 -4.62; Mo -1.17 -0.58 -6.88; Si 1.10 0.73 -6.88; N 2.20 -0.66 6.62; Si 1.08 -1.90 -6.85; N -5.30 -3.26 3.72; Si -1.18 2.02 -6.86; N -2.32 1.95 6.59; Ta 3.70 3.70 5.16; N 0.71 -3.27 6.60; Ta -5.31 -1.53 5.18; N -3.80 -0.65 6.60; Si -1.15 -3.19 -6.85; Mo 3.35 -0.59 -6.86; Si -3.41 0.73 -6.86; N -2.30 -3.26 6.58; Mo 1.08 3.33 -6.88; N 3.72 1.95 6.61; Si 3.32 2.02 -6.88; Si -3.43 -1.91 -6.89; Ta -0.80 1.08 8.03; Ta 0.71 -1.53 8.06; Ta 2.21 1.08 8.05; Ta -2.30 -1.53 8.03; Ta 0.69 3.70 8.00; Ta -3.81 1.08 8.05; N -5.32 -3.27 6.57; Ta -2.32 3.70 8.00; Si -0.05 0.07 -9.14; Si 2.24 -1.23 -9.07; Mo -0.05 -2.54 -9.12; Si -5.66 -3.20 -6.88; Mo 5.60 3.33 -6.88; Mo 2.22 1.37 -9.14; Si -2.30 -1.23 -9.14; Mo -2.29 1.39 -9.13; N -0.80 -0.66 9.49; Si -0.03 2.69 -9.19; Ta 3.71 3.70 8.04; N 0.71 1.96 9.43; Ta -5.32 -1.52 8.02; N 2.22 -0.65 9.47; N -2.30 1.94 9.44; N 0.71 -3.29 9.47; Si 4.44 0.05 -9.08; Si 2.23 -3.85 -9.15; N -3.78 -0.66 9.45; Si -2.29 -3.86 -9.16; N -2.30 -3.29 9.43; N 3.72 1.96 9.45; Si 4.47 2.69 -9.14; Mo -4.54 -2.55 -9.16; Ta -0.74 1.07 10.89; Ta 0.73 -1.56 11.00; Ta 2.24 1.15 10.90; Ta -2.29 -1.59 10.90; N -5.36 -3.25 9.37; Si 1.13 -1.90 -11.15; Ta 0.59 3.77 10.79; Mo -1.22 -0.56 -11.37; Si 1.05 0.66 -11.47; Ta -3.77 1.08 10.99; Ta -2.33 3.66 10.83; Si -3.47 0.70 -11.15; Si -1.24 2.09 -11.50; Mo 3.30 -0.59 -11.36; Mo 1.20 3.27 -11.39; Si -1.12 -3.09 -11.47; Ta 3.66 3.61 10.92; Si 3.40 1.96 -11.48; Ta -5.29 -1.51 10.85; Si -3.52 -1.86 -11.51; Mo 5.58 3.38 -11.38; Si -5.62 -3.21 -11.61"}, "run_times": ["relaxations with the learned potential PET-MAD, which propose the guest's sites, 3 runs (81 to 135 atoms): 56 to 188 s each on 16 vCPUs (AMD EPYC, Intel Xeon).", "r²SCAN relaxation, 15 runs (81 to 135 atoms): 33 to 1,271 s each on 8 vCPUs (AMD EPYC, Intel Xeon).", "r²SCAN single point, with a search for lower electronic states, in the DFT code, 4 runs (81 atoms): 231 to 500 s each on 8 vCPUs (AMD EPYC).", "PBEsol stresses of the perfect crystal, for its lattice, in the DFT code (3 atoms): 20 s on 16 vCPUs (AMD EPYC).", "PBEsol single point, with a search for lower electronic states, in the DFT code, 4 runs (81 atoms): 78 to 196 s each on 8 vCPUs (AMD EPYC).", "RPBE stresses of the perfect crystal, for its lattice, in the DFT code (3 atoms): 19 s on 16 vCPUs (AMD EPYC).", "RPBE single point, with a search for lower electronic states, in the DFT code, 4 runs (81 atoms): 91 to 208 s each on 8 vCPUs (AMD EPYC).", "r²SCAN single point, with a search for lower electronic states, in the DFT code, 8 runs (135 atoms): 589 to 1,462 s each on 16 vCPUs (AMD EPYC, AMD EPYC 9755, Intel Xeon).", "PBEsol single point, with a search for lower electronic states, in the DFT code (135 atoms): 336 s on 16 vCPUs (AMD EPYC).", "PBEsol single point, with a search for lower electronic states, in the DFT code, 2 runs (135 atoms): 23 to 97 s each on one H200.", "RPBE single point, with a search for lower electronic states, in the DFT code (135 atoms): 323 s on 16 vCPUs (Intel Xeon).", "RPBE single point, with a search for lower electronic states, in the DFT code, 2 runs (135 atoms): 31 to 83 s each on one H200.", "r²SCAN relaxation, in which at least one calculation stopped for want of memory, 3 runs: 679 to 1,516 s each on 8 vCPUs (AMD EPYC, Intel Xeon).", "r²SCAN relaxation (135 atoms): 16 s on one H200.", "r²SCAN relaxation, 2 runs (135 atoms): 295 to 597 s each on 16 vCPUs (Intel Xeon).", "r²SCAN single point, with a search for lower electronic states, in the DFT code (135 atoms): 166 s on one H200.", "r²SCAN single point, with a search for lower electronic states, in the DFT code, in which at least one calculation stopped for want of memory, 2 runs: 172 to 341 s each on 16 vCPUs (AMD EPYC, Intel Xeon).", "r²SCAN single point, with a search for lower electronic states, in the DFT code, 4 runs (135 to 432 atoms): 46 to 186 s each on one H100.", "PBEsol single point, with a search for lower electronic states, in the DFT code, 4 runs (135 to 432 atoms): 23 to 89 s each on one H100.", "RPBE single point, with a search for lower electronic states, in the DFT code, 4 runs (135 to 432 atoms): 28 to 78 s each on one H100.", "rev-vdW-DF2 stresses of the perfect crystal, for its lattice, in the DFT code (3 atoms): 36 s on 16 vCPUs (Intel Xeon).", "rev-vdW-DF2 single point, with a search for lower electronic states, in the DFT code, 2 runs (81 atoms): 112 to 135 s each on 8 vCPUs (AMD EPYC).", "r²SCAN relaxation (432 atoms): 15 s on one H100.", "rev-vdW-DF2 single point, with a search for lower electronic states, in the DFT code, 2 runs (432 atoms): 21 to 34 s each on one H100."]}